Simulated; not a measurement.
{"subject": "Segregation of H to the coincidence interface of Ru(0001) with N-terminated TiN(111)", "series": ["Guests at the coincidence interface of Ru(0001) with N-terminated TiN(111), in which the guest changes", "H at the interfaces of Ru (hcp), in which the other material or the faces that meet changes"], "method": "Plane-wave PAW r²SCAN, at a cutoff of 510 eV, with no spin–orbit coupling, zero-point energy or entropy. The periodic cell has 187 sites and one guest for every 1.01 nm² of the interface, 10.8 Å from its images. Its size is fixed, and its second interface, whose atoms are held, is 12.3 Å away across the Ru. The learned potential PET-MAD proposed forms at the interface from 72 starts. r²SCAN relaxed 9 of those forms, mostly the likeliest to be lowest. The perfect crystal, in a cell of 96 sites, was searched likewise. The starts had the guest both on sites and in holes, and an atom that it replaces goes to the perfect crystal. One of the forms at the interface came instead from our search for this guest's hops. A guest beside a vacancy wasn't tried, and a large one may lie lower there. Nor was it tried on the sites of the TiN or inside that, where it may lie lower. Relaxations ran to 0.015 eV/Å, looser than the program's default, on 4 k-points with a Gaussian smearing of 0.25 eV. Each energy is a single point on 27 k-points, at a smearing of 0.15 eV, with a search for lower electronic states, extrapolated to no smearing. In those the program solves a few k-points and interpolates to the rest, which isn't its default, and the search's trials take a coarser mesh. The other cells' meshes are about as dense. The other methods are such single points on r²SCAN's lowest structures, scaled to their own volume of Ru: PBEsol (480 eV, lengths × 0.9954) and RPBE (480 eV, lengths × 1.0116). Neighbours are an element's atoms up to 1.25 times as far as its nearest. A segregation energy is a form's energy less that of the guest's lowest form in the perfect crystal, so a negative one means that the interface binds it. Whether the guest would dissolve or precipitate isn't tested.", "known_errors": "In our tests on 6 cases at interfaces, twice the area moved the lowest segregation energy by 0.04 eV on average (8% of the mean size, and at most 0.11 eV), and the change in the work of separation by 0.07 eV on average (8% of the mean size, and at most 0.18 eV). Harder searches on other potentials found a form over 0.05 eV lower, in the bulk or at the interface, in none of 20 random cases, and on the faces in 4 of 20. None of those tests had a compound wire or SiO2. ", "lab_check": "Too few measurements could be compared to pass or fail our segregation energies at interfaces. Against the only one, a loosely measured enthalpy at Al's interface with Al₂O₃, r²SCAN bound the guest too weakly, by 57% of the measured size.", "clean_interface": {"method": "r²SCAN", "surface_cells_of_wire_and_partner": [16, 13], "angle_between_their_shortest_lattice_vectors_deg": 13.9, "wire_strain_percent": 0, "partner_principal_strains_percent": [0.3, 0.3], "wire_thickness_A": 12.3, "partner_thickness_A": 8.9, "wire_atoms_in_a_full_layer": 16, "wire_atoms_added_at_the_interface": 0, "wires_outer_layers": [{"atoms": 16, "spacing_from_the_partners_first_layer_A": 1.81}], "pairs_across_the_interface": {"Ru-N": {"shortest_A": 2.0, "within_2.6_A": {"pairs_per_nm2": 23.7, "mean_A": 2.21}}, "Ru-Ti": {"shortest_A": 2.84, "within_3.67_A": {"pairs_per_nm2": 36.5, "mean_A": 3.27}}}, "work_of_separation_J_m2": 2.63, "work_of_parting_one_layer_within_the_wire_J_m2": 5.77, "found_by": "learned potentials' searches over translations and the number of the wire's atoms, with the lowest forms relaxed in r²SCAN. The orientation and termination were chosen, and the interface was kept sharp."}, "in_the_perfect_crystal": [{"form": "interstitial", "r²SCAN": {"nearest_site_of_the_clean_cell_A": 1.89, "guest_to_neighbours_A": {"Ru": [1.93, 1.93, 1.93, 1.93, 1.93, 1.93]}, "guest_Voronoi_volume_A3": 7.2, "largest_move_of_the_host_A": 0.04, "guest_Bader_charge_e": -0.23}}, {"form": "interstitial", "r²SCAN": {"nearest_site_of_the_clean_cell_A": 1.63, "guest_to_neighbours_A": {"Ru": [1.73, 1.73, 1.74, 1.74]}, "guest_Voronoi_volume_A3": 8.0, "largest_move_of_the_host_A": 0.1, "guest_Bader_charge_e": -0.28, "above_the_lowest_eV": 0.48}}], "at_the_interface": [{"form": "interstitial, 4.1 Å from the plane", "such_places_per_nm2": 2.96, "r²SCAN": {"nearest_site_of_the_clean_cell_A": 1.84, "guest_to_neighbours_A": {"Ru": [1.89, 1.92, 1.93, 1.95, 1.95, 1.96]}, "guest_Voronoi_volume_A3": 7.2, "largest_move_of_the_host_A": 0.05, "guest_Bader_charge_e": -0.24, "segregation_energy_eV": 0.03}}, {"form": "interstitial, 1.8 Å from the plane", "such_places_per_nm2": 2.96, "r²SCAN": {"nearest_site_of_the_clean_cell_A": 1.78, "guest_to_neighbours_A": {"Ru": [1.86, 1.88, 1.9, 1.94, 2.02, 2.08]}, "guest_Voronoi_volume_A3": 7.4, "largest_move_of_the_host_A": 0.09, "guest_Bader_charge_e": -0.2, "segregation_energy_eV": 0.09}}, {"form": "interstitial, 1.8 Å from the plane", "such_places_per_nm2": 2.96, "r²SCAN": {"nearest_site_of_the_clean_cell_A": 1.79, "guest_to_neighbours_A": {"Ru": [1.86, 1.91, 1.92, 1.93, 1.94, 2.01]}, "guest_Voronoi_volume_A3": 7.2, "largest_move_of_the_host_A": 0.11, "guest_Bader_charge_e": -0.21, "segregation_energy_eV": 0.17}}, {"form": "interstitial, 1.8 Å from the plane", "such_places_per_nm2": 2.96, "r²SCAN": {"nearest_site_of_the_clean_cell_A": 1.77, "guest_to_neighbours_A": {"Ru": [1.87, 1.88, 1.88, 1.9, 2.0, 2.03]}, "guest_Voronoi_volume_A3": 7.2, "largest_move_of_the_host_A": 0.12, "guest_Bader_charge_e": -0.2, "segregation_energy_eV": 0.17}}, {"form": "interstitial, 0.4 Å from the plane", "such_places_per_nm2": 0.99, "r²SCAN": {"nearest_site_of_the_clean_cell_A": 1.64, "guest_to_neighbours_A": {"Ru": [1.72, 1.72, 1.72], "N": [2.28, 2.29, 2.29]}, "guest_Voronoi_volume_A3": 8.4, "largest_move_of_the_host_A": 0.08, "guest_Bader_charge_e": -0.21, "segregation_energy_eV": 0.18}}, {"form": "interstitial, 1.9 Å from the plane", "such_places_per_nm2": 2.96, "r²SCAN": {"nearest_site_of_the_clean_cell_A": 1.77, "guest_to_neighbours_A": {"Ru": [1.83, 1.88, 1.89, 1.93, 1.97, 1.99]}, "guest_Voronoi_volume_A3": 7.0, "largest_move_of_the_host_A": 0.06, "guest_Bader_charge_e": -0.19, "segregation_energy_eV": 0.19}}], "lowest_form": {"segregation_energy_eV": {"r²SCAN": 0.03, "PBEsol": 0.01, "RPBE": 0.03}, "agreement": "In r²SCAN, PBEsol and RPBE the value is within 0.05 eV of zero."}, "cohesion": {"method": "The cell is parted between its two materials by 13 Å of vacuum, with a dipole correction, and relaxed. The change in the work of separation is the guest's energy on the faces less that in its lowest form at the interface (Rice and Wang's measure), so a positive one strengthens it and a negative one embrittles it. This is ideal brittle parting, with no plasticity, and it matters only as far as the guest gathers there. r²SCAN relaxed 4 of the potential's forms on the faces. The two materials stay joined at the cell's second interface.", "lab_check": "This sort missed its lab check, of the sign of a guest's effect on adhesion. With the guest in the lowest form that counted on either face, r²SCAN (in some cases r²SCAN+rVV10) had the right sign in 12 of 13 cases where it lowers a measured adhesion, and in 6 of 11 where it raises one (3 of 11 before we found values on oxides' faces unsound, and stopped counting them). With the guest kept on the wire's face those were 9 of 13 and 9 of 11. Most of the measurements are loose, and a bare face can be far more reactive than a real one.", "with_the_guest_on_the_face_of_the_wire": {"form": "added, 1.1 Å beyond the outermost plane of the face of Ru", "r²SCAN": {"guest_to_neighbours_A": {"Ru": [1.9, 1.9, 1.9]}, "largest_move_of_the_host_A": 0.02, "guest_Bader_charge_e": -0.29, "change_in_work_function_eV": 0.01, "segregation_energy_eV": -0.95}, "change_in_work_of_separation_eV_per_guest": {"r²SCAN": -0.99, "PBEsol": -0.91, "RPBE": -0.9}, "at_this_coverage": {"r²SCAN": {"J_m2": -0.16, "percent_of_the_clean_work": -6.0}}, "agreement": "The methods agree on the sign. In r²SCAN, PBEsol and RPBE it lowers the work of this parting, which isn't the easiest. They span 0.09 eV, or 9% of the largest."}, "with_the_guest_on_the_face_of_the_other_material": {"form": "added, 1.1 Å beyond the outermost plane of the face of TiN", "r²SCAN": {"guest_to_neighbours_A": {"N": [1.02]}, "largest_move_of_the_host_A": 0.09, "guest_Bader_charge_e": 0.43, "change_in_work_function_eV": -0.5, "segregation_energy_eV": -1.56}, "change_in_work_of_separation_eV_per_guest": {"r²SCAN": -1.6, "PBEsol": -1.61, "RPBE": -1.51}, "at_this_coverage": {"r²SCAN": {"J_m2": -0.25, "percent_of_the_clean_work": -9.6}}, "agreement": "The methods agree on the sign. In r²SCAN, PBEsol and RPBE it lowers the work of separation of the interface. They span 0.10 eV, or 6% of the largest."}}, "structure": {"about": "The lowest form at the interface, relaxed in r²SCAN, in Å, from the guest outwards. The interface is normal to z.", "cell": [[10.817, 0.0, 0.0], [-5.409, 9.368, 0.0], [0.0, 0.0, 21.232]], "atoms": "H 0.00 0.00 0.00; Ru 1.35 -0.79 -1.05; Ru -0.02 1.60 -1.05; Ru -1.41 -0.79 -1.06; Ru -0.03 -1.58 1.15; Ru 1.35 0.79 1.18; Ru -1.38 0.81 1.13; Ru 2.69 1.56 -1.03; Ru 2.66 -1.55 1.11; Ru -0.03 -3.13 -1.02; Ru -2.74 1.57 -1.02; Ru -0.02 3.12 1.13; Ru -2.74 -1.56 1.08; Ru 1.33 0.79 -3.17; Ru -0.02 -1.57 -3.18; Ru -1.45 -0.70 3.17; Ru -1.38 0.78 -3.19; Ru 1.26 -0.84 3.29; Ru -0.03 1.66 3.28; Ru 4.03 -0.79 -1.03; Ru 2.67 -3.12 -1.02; Ru 2.68 3.09 1.11; Ru 4.02 0.78 1.12; Ru 1.33 3.91 -1.03; Ru -1.37 3.91 -1.01; Ru -2.73 -3.11 -1.04; Ru 1.31 -3.91 1.12; Ru -1.39 -3.91 1.09; Ru -4.09 -0.78 -1.04; Ru -4.08 0.78 1.09; Ru -2.73 3.14 1.12; Ru 2.69 -1.56 -3.19; Ru -0.04 -3.10 3.19; Ru -0.03 3.12 -3.18; Ru -2.73 -1.57 -3.18; Ru -2.77 1.60 3.16; Ru 2.76 1.52 3.27; N 1.33 0.78 4.76; Ru -2.71 -3.07 3.13; Ru 3.99 -0.88 3.16; Ru 4.03 0.79 -3.17; Ru 2.68 3.12 -3.18; Ru 1.33 -3.90 -3.19; Ru 2.66 -3.18 3.16; Ru -1.34 3.90 3.18; Ru -1.38 -3.91 -3.19; Ru -2.73 3.12 -3.19; Ru -4.07 0.78 -3.19; Ru 1.43 3.92 3.16; Ru -4.14 -0.78 3.13; N -1.60 0.03 5.05; N 0.52 -2.12 4.95; Ru 1.33 -0.77 -5.29; Ru -0.02 1.56 -5.29; Ru -1.38 -0.80 -5.30; Ru 5.38 -1.57 1.07; Ru 4.03 -3.90 1.09; Ru -4.08 3.91 -1.02; Ru -5.44 1.56 -1.01; N -0.78 2.94 4.95; Ti 0.09 -0.45 5.97; Ru 2.67 1.57 -5.29; Ru -0.04 -3.13 -5.31; Ru -2.73 1.56 -5.32; N 3.45 -1.37 5.05; Ru 5.38 -3.13 -1.04; N -2.41 -2.85 5.10; Ru -5.42 3.12 1.12; Ru 5.39 -1.56 -3.17; Ru 4.03 -3.90 -3.19; Ru -4.09 3.90 3.20; Ru -5.46 1.53 3.18; Ti 0.88 2.48 5.97; N -3.68 2.25 4.94; Ti -2.03 1.72 6.00; N 2.14 3.70 5.05; Ti 3.03 0.34 5.96; N 4.25 1.54 4.95; Ru 4.05 -0.77 -5.30; Ti -2.82 -1.17 5.98; Ru 1.32 3.92 -5.29; Ru 2.68 -3.12 -5.32; Ru -1.38 3.92 -5.31; Ru -4.07 -0.78 -5.33; Ru -2.74 -3.13 -5.33; N -4.47 -0.63 5.10; Ti 2.20 -2.59 6.00; Ti -0.73 -3.31 6.03; Ru 5.41 -3.17 3.13; N 2.57 -4.28 4.94; Ru -5.44 3.13 -3.19; N -0.32 1.27 7.27; Ru -1.36 0.69 -7.34; Ru 1.33 0.78 -7.34; Ru 0.05 -1.61 -7.36; N 1.74 -0.89 7.27; N -1.16 -1.61 7.31; Ti -1.19 4.62 6.02; Ru -5.42 1.56 -5.31; Ru -4.08 3.91 -5.33; Ti -4.90 1.06 6.02; Ru 6.74 -3.90 1.08; Ru -6.79 3.90 -1.02; N 2.57 1.98 7.27; Ru -0.11 3.09 -7.36; Ru 2.76 -1.50 -7.34; Ru -2.66 -1.63 -7.40; N -3.26 0.55 7.32; Ti 5.10 -1.83 5.98; Ru 5.38 -3.11 -5.33; N 5.46 -3.52 5.10; N 0.92 -3.77 7.30; Ti -4.08 3.91 6.05; Ru 6.73 -3.90 -3.18; Ru 2.59 3.16 -7.34; Ru -6.74 3.92 3.16; N -2.41 3.42 7.30; N 0.50 4.14 7.31; Ru 4.04 0.88 -7.36; Ru 1.37 -3.91 -7.37; Ru -2.76 3.09 -7.37; Ru -4.04 0.80 -7.46; Ru -1.38 -3.94 -7.46; Ti 1.33 0.78 8.47; Ti -1.58 0.08 8.51; N 4.65 -0.17 7.31; N -5.72 4.40 4.93; Ti 0.50 -2.12 8.51; N 3.83 -3.07 7.32; N -1.99 -4.49 7.32; Ti -0.76 2.96 8.50; Ti 3.40 -1.38 8.50; Ru 5.41 -1.46 -7.40; Ti -2.41 -2.82 8.54; Ru 4.00 -3.88 -7.46; N -1.59 0.13 -9.27; N -5.33 2.71 7.30; N 1.33 0.78 -9.33; Ru -6.79 3.91 -5.32; Ti 2.17 3.66 8.50; N 0.48 -2.10 -9.27; Ti -3.66 2.25 8.51; Ti 4.26 1.51 8.50; Ti -4.50 -0.65 8.54; N 0.08 -0.42 9.68; Ru -5.44 3.17 -7.37; N -0.75 2.96 -9.27; Ti -7.00 3.23 6.00; N -2.37 -2.85 -9.11; Ti 2.55 -4.27 8.51; N 3.36 -1.42 -9.27; N 0.91 2.47 9.68; N -2.00 1.74 9.71; N -3.68 2.23 -9.12; Ti 7.12 -4.01 5.98; N 3.00 0.30 9.68; N -4.50 -0.60 -9.11; N 2.22 3.64 -9.27; N -2.84 -1.15 9.75; N 6.74 -2.34 7.37; N 2.17 -2.58 9.71; Ti -0.33 1.29 -10.20; N -0.75 -3.30 9.72; N 4.25 1.50 -9.27; Ti -1.18 -1.57 -10.15; Ti 1.72 -0.91 -10.20; N 2.58 -4.28 -9.12; Ru 6.64 -3.92 -7.40; Ti 2.60 1.97 -10.20; Ti 5.49 -3.55 8.54; Ti -3.28 0.57 -10.23; N -1.17 4.63 9.72; N -4.91 1.03 9.72; Ti 0.93 -3.78 -10.24; Ti 0.54 4.14 -10.15; Ti -2.42 3.41 -10.24; Ti -5.72 4.37 8.51; N 5.09 -1.86 9.75; Ti 4.63 -0.21 -10.15; N 5.44 -3.57 -9.11; N -4.08 3.91 9.73; Ti -1.96 -4.49 -10.23; Ti 3.81 -3.10 -10.23; N -5.73 4.39 -9.12; Ti -5.33 2.72 -10.24; Ti 6.74 -2.34 -10.11; N -6.99 3.19 9.71; N 7.15 -4.01 9.75"}, "run_times": ["relaxations with the learned potential PET-MAD, which propose the guest's sites, 4 runs (96 to 187 atoms): 67 to 456 s each on 16 vCPUs (AMD EPYC).", "r²SCAN relaxation, 4 runs (96 to 97 atoms): 80 to 217 s each on 8 vCPUs (AMD EPYC).", "r²SCAN single point, with a search for lower electronic states, in the DFT code, 3 runs (96 to 97 atoms): 664 to 956 s each on 8 vCPUs (AMD EPYC).", "PBEsol stresses of the perfect crystal, for its lattice, in the DFT code (2 atoms): 13 s on 16 vCPUs (AMD EPYC).", "PBEsol single point, with a search for lower electronic states, in the DFT code, 2 runs (96 to 97 atoms): 562 to 578 s each on 8 vCPUs (AMD EPYC).", "RPBE stresses of the perfect crystal, for its lattice, in the DFT code (2 atoms): 13 s on 16 vCPUs (AMD EPYC).", "RPBE single point, with a search for lower electronic states, in the DFT code, 2 runs (96 to 97 atoms): 537 to 588 s each on 8 vCPUs (AMD EPYC, Intel Xeon).", "r²SCAN relaxation, 9 runs (187 to 188 atoms): 260 to 601 s each on 16 vCPUs (AMD EPYC, Intel Xeon).", "r²SCAN relaxation, 5 runs (187 to 188 atoms): 14 to 31 s each on one H100.", "r²SCAN single point, with a search for lower electronic states, in the DFT code, 6 runs (187 to 188 atoms): 1,694 to 2,045 s each on 16 vCPUs (AMD EPYC).", "r²SCAN single point, with a search for lower electronic states, in the DFT code, 3 runs (188 atoms): 56 to 86 s each on one H100.", "PBEsol single point, with a search for lower electronic states, in the DFT code, 3 runs (188 atoms): 31 to 47 s each on one H100.", "PBEsol single point, with a search for lower electronic states, in the DFT code, 3 runs (187 to 188 atoms): 38 to 51 s each on one H200.", "RPBE single point, with a search for lower electronic states, in the DFT code, 3 runs (188 atoms): 37 to 45 s each on one H100.", "RPBE single point, with a search for lower electronic states, in the DFT code, 3 runs (187 to 188 atoms): 40 to 42 s each on one H200.", "r²SCAN relaxation, 3 runs (187 to 188 atoms): 22 to 27 s each on one H200.", "r²SCAN single point, with a search for lower electronic states, in the DFT code, 2 runs (187 to 188 atoms): 80 to 84 s each on one H200."]}